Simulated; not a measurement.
{"formula": "NaH3F4", "space_group": "R-3c", "property": "refractive index and optical absorption", "method": {"name": "r²SCAN by independent particles, moved to HSE06's gap, without excitons, local fields, phonons or spin–orbit coupling", "program": "dft", "known_error": "In our tests on 54 crystals with direct gaps over 1.2 eV, it missed the refractive index measured below the gap by 3% on average, while Abbe numbers were about a quarter too high, and absorption near the edge was often only half the measured."}, "notes": ["The onsets rest on HSE06's gap, which is too narrow in such halides, and leave out excitons, which lower a real edge and so take back part of that error. In our tests on five, that gap lay from 1.5 eV under the measured edge of absorption to 0.3 above it.", "The remaining notes are on the crystal's structure and ground state.", "The gap of a halide in r²SCAN is typically 25 to 35% too narrow, by our tests."], "caution": "The crystal's structure or ground state is in some doubt; see the notes after the results.", "values": {"refractive_index_at_long_wavelengths": 1.31, "electronic_permittivity": 1.71, "refractive_index_at_589_nm": 1.31, "refractive_index_at_589_nm_by_polarisation": {"across c": 1.33, "along c": 1.27}, "birefringence_at_long_wavelengths": 0.056, "birefringence_at_589_nm": 0.057, "abbe_number": 130, "onset_of_direct_absorption_at_1_per_μm_eV": 10.01, "onset_above_band_gap_eV": 0.4, "onset_of_direct_absorption_at_10_per_μm_eV": 10.51, "direct_absorption_at_589_nm_per_μm": 0, "efficiency_of_an_ideal_solar_cell_0.5_μm_thick_by_direct_absorption_percent": 0.0}, "structure": {"cell": {"a": 6.438, "c": 13.191}, "sites": [["Na", "6b", 0, 0, 0], ["H", "18e", 0.2116, 0, 0.25], ["F", "6a", 0, 0, 0.25], ["F", "18e", 0.3663, 0, 0.25]], "relaxed_in": "r²SCAN", "starting_structure": "a guess, made by putting other elements into another crystal's structure, and relaxing or resizing it with learned potentials"}, "ground_state": {"method": "r²SCAN", "program": "dft", "energy_above_hull_meV_per_atom": 0, "magnetic_order": "none"}, "notes_on_the_results": {"notes": ["Every transition is moved up by 1.49 eV, which makes the least direct gap 9.61 eV, as in HSE06. That is also its band gap.", "The transition across r²SCAN's least direct gap, at Γ, is forbidden or nearly so: its Kane energy 2|p|²/m is under 0.01 eV. The first transition at that point whose mean Kane energy is 1 eV or more lies 0.36 eV higher.", "Direct absorption that is under 1 per μm, but can still matter in a thick piece, begins at the least direct gap of 9.61 eV.", "Some polarisation reaches 1 per μm at 9.97 eV, and at 10.20 eV all of them do, a spread of 0.23 eV. By axis, it is first reached at 10.20 eV across c and 9.97 eV along c.", "The remaining notes are on the crystal's structure and ground state.", "The crystal's relaxation moved far from the starting structure."]}, "run_times": {"this_property": ["HSE06 single point with band energies (16 atoms, 50 k-points, bands at 2 k-points): 12 s on 16 vCPUs (Intel Xeon).", "r²SCAN single point with independent-particle optics (16 atoms, 5×5×5 k-mesh, 87 bands, k·p interpolation between the k-points): 18 s on 4 vCPUs (Intel Xeon).", "r²SCAN single point with independent-particle optics (16 atoms, 5×5×5 k-mesh, 1 k-point for the optics, 33 empty bands): 12 s on 4 vCPUs (Intel Xeon).", "Together these used 5.2 vCPU-minutes."]}}